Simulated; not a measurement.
{"formula": "CeRhAl4Si2", "space_group": "P4/mmm", "property": "plasma frequency and Fermi velocity", "method": {"name": "r²SCAN", "program": "The DFT code and BoltzTraP2 26.3.1", "known_error": "In our tests on 28 metals, its plasma frequencies missed the measured ones by 13% in the median and were mostly too high, most of all in the magnets Fe and FeSn, at 1.7 and 2.6 times the measured."}, "notes": ["BoltzTraP2 interpolated the bands from 5940 irreducible k-points. The sums over the Fermi surface are at 300 K, without spin–orbit coupling, averaged over magnetic domains. The plasma frequency is Drude's, unscreened. All electrons are taken to have one mean free path λ, which isn't calculated. Correlations that make electrons heavier are left out.", "These are the figures of the magnetic order that is given, and can change much with that order.", "Where Ce's 4f states lie at the Fermi level, their correlation can make the real velocity and plasma frequency far lower.", "The remaining notes are on the crystal's structure and ground state.", "r²SCAN leaves the 4f electron of trivalent Ce at the Fermi level, which can make an insulator a metal. A partly filled 4f shell has several states in r²SCAN, and a calculation can end in one that is up to 0.1 eV per atom above the lowest.", "r²SCAN can give a metal moments that are too large, or that the real one lacks, and can choose the wrong order."], "caution": "The crystal's structure or ground state is in some doubt; see the notes after the results.", "values": {"plasma_frequency_eV": 2.79, "rms_fermi_velocity_1e5_m_per_s": 3.89, "resistivity_times_mean_free_path_1e-16_ohm_m2": 28.5, "lowest_plasma_frequency_eV": 2.19, "highest_plasma_frequency_eV": 3.05, "resistivity_times_mean_free_path_along_best_axis_1e-16_ohm_m2": 24.6, "resistivity_times_mean_free_path_along_worst_axis_1e-16_ohm_m2": 41.9}, "structure": {"cell": {"a": 4.223, "c": 7.99}, "sites": [["Ce", "1a", 0, 0, 0], ["Rh", "1b", 0, 0, 0.5], ["Al", "4i", 0, 0.5, 0.332], ["Si", "2h", 0.5, 0.5, 0.1431]], "relaxed_in": "r²SCAN", "starting_structure": "a calculated one from the Materials Project"}, "ground_state": {"method": "r²SCAN", "program": "dft", "energy_above_hull_meV_per_atom": 0, "magnetic_order": "antiferromagnetic", "kind_of_order_is_decided_in_this_method": false}, "notes_on_the_results": {"notes": ["The plasma frequency is 3.05 eV in the ab plane and 2.19 along c, with a root mean square of 2.79.", "The resistivity times λ is 24.6 × 10⁻¹⁶ Ω m² in the ab plane and 41.9 along c, with a harmonic mean of 28.5.", "The remaining notes are on the crystal's structure and ground state.", "The magnetic order is undecided, since the lowest states are too close to rank with confidence.", "In its magnetic order, a distortion strains the crystal by up to 0.5%, which is averaged out in the structure that is given."]}, "run_times": {"this_property": ["r²SCAN single point with band energies, 23 runs (16 atoms, 288 k-points, spin-polarised): from 57 s (bands at 138 k-points) to 2.0 min (bands at 544 k-points) on 16 vCPUs (AMD EPYC), summing to 35 min.", "BoltzTraP2, band interpolation and Boltzmann transport, 5 runs (16 atoms, 16 bands): from 4 s (60 irreducible k-points) to 33 s (2,176 irreducible k-points) on 4 vCPUs (Intel Xeon), summing to 60 s.", "BoltzTraP2, band interpolation and Boltzmann transport (16 atoms, 16 bands, 5,940 irreducible k-points): 1.9 min on 32 vCPUs (AMD EPYC).", "Together these used 10 vCPU-hours."]}}